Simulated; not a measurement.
{"material": "amorphous SiO₂/largely crystalline HfO₂ with an oxide layer of 75% Ti and 25% Sn", "family": "dipole layers between amorphous silica and largely crystalline hafnia", "design": {"dopant": "Sn", "codopant": "Ti", "share": 75}, "added_cations_1e14_per_cm2": {"Sn": 1.81, "Ti": 5.44}, "method": "Learned potentials made this structure. NEP89 quenched the two films, and PET-MAD relaxed them, and then, with every mass set to 25 u, melted the middle of the stack at 5000 K, held it at 3200 K for 4.5 ps, cooled it to 1400 K in 9 ps and then to 100 K, and relaxed it. r²SCAN at 500 eV (PAW, Γ point, dipole correction) then relaxed it for up to 12 steps, towards 0.12 eV/Å. Atoms tagged 0 stayed where the potentials put them, and those tagged 2 moved as one body. The undoped stacks' and crystalline oxides' values were calculated beforehand in the DFT code, with the same PAW files. A threshold shift is the vacuum step of a blank, which is the same stack with a layer of HfO₂, less this stack's.", "check_against_measurements": "This method missed its check: for six elements, differences between mean shifts were 0.32 V off, where 0.25 was allowed and predicting no change gives 0.44. That supports a large change's direction, and not its size. The other quantities are unchecked. No measured shift was compared for Sn. Measured with Ti alone, in other stacks: about +0.25 V for 1 nm of its oxide (Maeng et al., Applied Physics Letters 96, 082905, 2010).", "limits": "There is no silicon channel, gate metal or fixed charge, and the layer was put at the interface by hand. The potentials have no explicit long-range electrostatics. PET-MAD's energies favour large dipoles more than r²SCAN's do, so it probably exaggerates differences between layers. The slab's free faces can set its gap. The melt's height is fixed by an assumed volume for each oxide, which the added thickness mostly repeats.", "note": "This is one small glass. Its step scatters from glass to glass by 0.6 to 1.2 V, depending on the layer, so only the mean of many is a prediction. A state's shares are as the DFT code divides it among the atoms, and another division would give other shares.", "zero_of_the_shifts": "The blank only adds HfO₂ to HfO₂, which should shift nothing, yet its vacuum step lies 0.26 ± 0.05 V from that of the stack with no layer, for an unknown cause. So the zero of these shifts is unsure by about that much, and those from the blank were mostly more negative than the measured ones. This layer's mean shift is negative from the blank and positive from the stack with no layer, so the calculation doesn't show which way it moves a threshold.", "threshold_shift_of_all_cells_V": {"mean": -0.15, "standard_error": 0.065, "cells": 123, "mean_from_the_stack_with_no_layer": 0.126}, "r2SCAN": {"vacuum_step_hafnia_less_silica_eV": -0.24, "slab_gap_eV": 1.809, "highest_filled_state_shares": {"O": 0.94, "Si": 0.0, "Hf": 0.05, "Ti": 0.01, "Sn": 0.0}, "lowest_empty_state_shares": {"O": 0.57, "Si": 0.06, "Hf": 0.01, "Ti": 0.02, "Sn": 0.34}, "threshold_shift_V": -1.149, "largest_force_left_eV_per_angstrom": 1.329, "dopants": {"Sn": {"effective_coordination_number": 5.6, "oxygen_bond_angstrom": 2.089, "share_of_its_oxygens_on_Si": 0.42, "share_of_its_oxygens_on_Hf": 0.67}, "Ti": {"effective_coordination_number": 4.37, "oxygen_bond_angstrom": 1.895, "share_of_its_oxygens_on_Si": 0.31, "share_of_its_oxygens_on_Hf": 0.73}}, "Si_O_Si_bridges": 41, "oxygens_on_one_Si": 14, "O_O_bonds": 0}, "structure_from_the_learned_potentials": {"cell_angstrom": [10.5, 10.5, 29.0], "elements": "O O O Si O O Si Si O O O O O O Si O O Si Si O O O Si O O Si Si Si Si O O O Si Si O O O O O O O O O Si O Si O O O O O O Si Si Si O Si O Si O Si O O Si O Si Si O O O O O O O Hf O O O Hf O O O Hf O O O O Hf Hf Hf O Hf Hf Hf O Hf Hf O Hf O Hf Hf O O O Hf Hf O O O O O Hf O O O Hf O O O Hf Hf O Hf O Hf Hf O O O O O O O O O Hf O O O O O O O Ti Ti O O Ti O Sn O O O O O O Ti O O Ti O O Ti O O O Sn", "tags": "001010111011001110000110000011110101011110001100110011000111111100001100212122211211121222112121112111212212211112122212222121111112221122221212111111111111111111111111", "positions_angstrom": [[1.993, 1.491, 8.856], [4.124, 2.274, 7.459], [2.449, 8.511, 12.01], [9.264, 4.665, 5.935], [8.538, 0.086, 10.545], [5.684, 2.677, 5.428], [4.54, 9.597, 9.503], [4.005, 4.231, 11.074], [5.326, 0.102, 10.481], [8.797, 4.752, 7.49], [7.202, 4.734, 9.554], [0.699, 5.892, 9.867], [2.145, 7.383, 7.92], [10.11, 0.345, 8.612], [6.883, 4.646, 11.167], [0.695, 10.47, 11.379], [3.443, 3.563, 9.712], [0.971, 0.713, 7.849], [4.201, 2.12, 5.854], [4.209, 0.537, 5.492], [8.827, 8.846, 5.945], [3.217, 3.603, 12.327], [8.589, 0.714, 9.043], [0.707, 1.694, 6.566], [6.186, 9.282, 5.924], [2.077, 8.446, 6.687], [9.853, 7.606, 6.255], [4.667, 9.713, 6.312], [3.504, 3.234, 13.913], [5.174, 8.034, 12.31], [1.558, 1.172, 19.976], [8.594, 2.411, 9.356], [0.854, 7.152, 8.884], [8.884, 1.715, 17.01], [7.365, 2.613, 7.559], [4.054, 5.862, 10.946], [4.688, 10.034, 7.901], [5.034, 8.025, 9.729], [9.651, 6.687, 12.182], [0.767, 8.378, 9.937], [4.922, 10.038, 14.013], [10.065, 7.369, 7.881], [2.804, 2.816, 5.281], [7.881, 3.848, 8.476], [7.965, 3.944, 12.12], [9.466, 3.352, 12.458], [1.689, 9.894, 7.291], [1.978, 3.761, 7.558], [9.167, 9.541, 12.845], [6.574, 6.212, 11.375], [3.549, 8.567, 6.011], [7.71, 10.076, 7.948], [2.104, 7.394, 13.123], [0.289, 5.731, 11.465], [2.926, 2.761, 8.426], [8.186, 3.61, 5.262], [1.425, 3.113, 6.172], [9.603, 6.393, 15.144], [9.612, 0.199, 11.79], [0.05, 4.365, 16.551], [5.194, 7.064, 11.054], [7.547, 1.998, 16.17], [9.496, 1.735, 12.351], [1.716, 9.33, 10.821], [9.304, 6.249, 5.518], [7.235, 2.443, 5.936], [7.643, 9.903, 6.337], [7.726, 0.898, 5.646], [5.548, 3.743, 11.252], [1.599, 5.988, 12.427], [0.268, 4.088, 5.602], [0.856, 7.983, 5.703], [8.197, 4.803, 23.685], [9.374, 8.556, 19.986], [1.653, 3.05, 23.31], [9.526, 0.868, 20.167], [8.195, 1.303, 23.681], [0.182, 10.051, 21.924], [9.568, 8.3, 22.211], [6.896, 1.436, 19.797], [3.364, 7.129, 14.101], [0.18, 3.052, 21.922], [5.008, 8.586, 18.22], [1.575, 4.614, 20.117], [9.052, 2.909, 18.176], [2.905, 10.058, 21.726], [6.093, 3.292, 18.212], [1.654, 10.051, 23.312], [1.654, 6.549, 23.305], [6.905, 6.55, 23.313], [4.126, 1.785, 19.962], [5.256, 1.256, 18.421], [4.32, 8.303, 22.208], [0.659, 9.902, 19.715], [2.948, 8.303, 23.678], [0.124, 7.378, 16.769], [7.951, 6.866, 19.5], [6.809, 8.416, 19.805], [6.901, 3.05, 23.31], [4.701, 8.782, 16.125], [7.704, 3.313, 19.646], [0.29, 4.344, 18.587], [0.505, 1.302, 23.738], [4.848, 1.677, 16.465], [2.948, 4.8, 23.676], [9.568, 1.301, 22.21], [3.801, 0.134, 15.671], [5.757, 8.304, 23.738], [5.43, 3.05, 21.92], [4.076, 4.949, 20.022], [8.98, 0.237, 17.747], [6.825, 5.166, 19.726], [5.341, 8.025, 14.287], [2.906, 6.552, 21.722], [5.086, 3.544, 14.219], [5.432, 6.552, 21.923], [4.315, 1.3, 22.21], [0.507, 4.804, 23.735], [1.815, 3.076, 18.18], [8.156, 10.051, 21.727], [6.903, 10.051, 23.31], [9.566, 4.801, 22.211], [8.198, 8.301, 23.683], [6.02, 3.291, 15.938], [0.507, 8.298, 23.736], [5.177, 5.21, 18.442], [2.475, 6.573, 19.677], [10.418, 4.151, 11.407], [4.377, 4.387, 16.746], [1.872, 10.247, 15.611], [6.386, 10.106, 18.147], [8.155, 6.551, 21.727], [0.182, 6.55, 21.916], [5.756, 4.801, 23.735], [9.294, 4.752, 20.011], [3.63, 6.585, 17.767], [4.319, 4.801, 22.206], [5.754, 1.3, 23.736], [2.901, 3.046, 21.723], [2.947, 1.302, 23.686], [6.361, 6.861, 17.792], [8.152, 3.054, 21.726], [4.159, 7.944, 19.925], [5.434, 10.052, 21.917], [3.533, 5.845, 15.857], [9.474, 7.892, 13.691], [0.776, 7.993, 13.822], [10.182, 1.555, 16.05], [0.223, 10.308, 16.287], [3.857, 10.295, 17.934], [5.471, 0.822, 12.412], [9.797, 8.934, 15.565], [0.818, 6.318, 18.394], [10.009, 3.834, 13.9], [5.286, 6.324, 15.427], [1.637, 6.381, 15.855], [1.549, 8.262, 20.2], [7.508, 6.525, 16.121], [7.388, 7.656, 14.589], [8.806, 6.871, 17.598], [0.518, 4.905, 15.023], [2.955, 9.757, 9.886], [2.562, 4.32, 14.775], [2.455, 2.695, 19.817], [7.389, 4.808, 16.049], [0.691, 9.191, 17.769], [3.298, 1.67, 14.19], [7.948, 10.178, 19.561]]}, "structure_after_r2SCAN": {"cell_angstrom": [10.5, 10.5, 29.0], "elements": "O O O Si O O Si Si O O O O O O Si O O Si Si O O O Si O O Si Si Si Si O O O Si Si O O O O O O O O O Si O Si O O O O O O Si Si Si O Si O Si O Si O O Si O Si Si O O O O O O O Hf O O O Hf O O O Hf O O O O Hf Hf Hf O Hf Hf Hf O Hf Hf O Hf O Hf Hf O O O Hf Hf O O O O O Hf O O O Hf O O O Hf Hf O Hf O Hf Hf O O O O O O O O O Hf O O O O O O O Ti Ti O O Ti O Sn O O O O O O Ti O O Ti O O Ti O O O Sn", "tags": "001010111011001110000110000011110101011110001100110011000111111100001100212122211211121222112121112111212212211112122212222121111112221122221212111111111111111111111111", "positions_angstrom": [[1.993, 1.491, 8.856], [4.124, 2.274, 7.459], [2.505, 8.767, 12.126], [9.264, 4.665, 5.935], [8.458, -0.007, 10.482], [5.684, 2.677, 5.428], [4.432, 9.577, 9.44], [4.029, 4.306, 10.971], [5.026, 0.089, 10.624], [8.797, 4.752, 7.49], [7.166, 4.783, 9.506], [0.672, 5.814, 9.747], [2.145, 7.383, 7.92], [10.11, 0.345, 8.612], [6.888, 4.712, 11.127], [0.582, 10.464, 11.351], [3.538, 3.64, 9.599], [0.971, 0.713, 7.849], [4.201, 2.12, 5.854], [4.209, 0.537, 5.492], [8.827, 8.846, 5.945], [3.136, 3.664, 12.122], [8.58, 0.714, 9.034], [0.707, 1.694, 6.566], [6.186, 9.282, 5.924], [2.077, 8.446, 6.687], [9.853, 7.606, 6.255], [4.667, 9.713, 6.312], [3.391, 2.96, 13.567], [5.109, 8.177, 12.246], [1.412, 0.806, 19.774], [8.585, 2.411, 9.368], [0.854, 7.152, 8.884], [8.706, 1.34, 16.892], [7.365, 2.613, 7.559], [4.073, 5.949, 10.868], [4.688, 10.034, 7.901], [5.042, 8.074, 9.682], [9.639, 6.554, 12.08], [0.737, 8.265, 10.054], [4.716, 9.799, 14.144], [10.065, 7.369, 7.881], [2.804, 2.816, 5.281], [7.881, 3.848, 8.476], [7.992, 3.992, 12.017], [9.429, 3.264, 12.328], [1.689, 9.894, 7.291], [1.978, 3.761, 7.558], [9.097, 9.393, 12.784], [6.571, 6.297, 11.387], [3.549, 8.567, 6.011], [7.71, 10.076, 7.948], [2.09, 7.378, 13.07], [0.299, 5.659, 11.352], [2.926, 2.761, 8.426], [8.186, 3.61, 5.262], [1.425, 3.113, 6.172], [9.65, 6.129, 14.919], [9.468, 0.101, 11.77], [-0.097, 4.117, 16.428], [5.207, 7.127, 11.008], [7.322, 1.546, 16.101], [9.35, 1.655, 12.244], [1.596, 9.347, 10.832], [9.304, 6.249, 5.518], [7.235, 2.443, 5.936], [7.643, 9.903, 6.337], [7.726, 0.898, 5.646], [5.548, 3.842, 11.264], [1.673, 6.092, 12.163], [0.268, 4.088, 5.602], [0.856, 7.983, 5.703], [8.018, 4.389, 23.568], [9.212, 8.12, 19.858], [1.474, 2.636, 23.192], [9.386, 0.449, 20.033], [8.016, 0.89, 23.564], [0.003, 9.638, 21.807], [9.389, 7.887, 22.093], [6.774, 1.063, 19.679], [3.357, 7.021, 13.991], [0.001, 2.639, 21.805], [5.015, 8.103, 18.247], [1.36, 4.219, 20.021], [8.888, 2.535, 18.042], [2.726, 9.644, 21.609], [5.924, 2.89, 18.066], [1.475, 9.637, 23.194], [1.475, 6.136, 23.188], [6.726, 6.137, 23.196], [3.978, 1.392, 19.852], [5.142, 0.897, 18.381], [4.141, 7.889, 22.09], [0.539, 9.517, 19.65], [2.769, 7.889, 23.56], [0.004, 6.992, 16.666], [7.865, 6.399, 19.393], [6.671, 7.959, 19.648], [6.722, 2.637, 23.193], [4.726, 8.378, 16.115], [7.562, 2.93, 19.549], [0.154, 3.964, 18.458], [0.326, 0.888, 23.62], [4.554, 1.304, 16.4], [2.769, 4.387, 23.558], [9.389, 0.887, 22.093], [3.616, -0.388, 15.947], [5.578, 7.891, 23.621], [5.251, 2.636, 21.802], [3.867, 4.487, 19.868], [8.857, -0.145, 17.592], [6.634, 4.747, 19.629], [5.369, 7.752, 14.302], [2.728, 6.139, 21.604], [4.944, 3.008, 14.042], [5.254, 6.139, 21.806], [4.136, 0.887, 22.093], [0.328, 4.39, 23.618], [1.711, 2.757, 18.033], [7.977, 9.638, 21.609], [6.724, 9.638, 23.192], [9.387, 4.388, 22.093], [8.019, 7.887, 23.566], [5.839, 2.843, 15.806], [0.328, 7.885, 23.619], [5.018, 4.768, 18.356], [2.298, 6.172, 19.597], [10.483, 4.06, 11.359], [4.273, 4.06, 16.545], [1.722, 10.028, 15.561], [6.269, 9.732, 18.078], [7.976, 6.138, 21.61], [0.003, 6.137, 21.799], [5.577, 4.387, 23.617], [9.106, 4.419, 19.846], [3.558, 6.215, 17.586], [4.14, 4.387, 22.088], [5.575, 0.887, 23.619], [2.722, 2.633, 21.605], [2.768, 0.889, 23.568], [6.251, 6.384, 17.674], [7.973, 2.641, 21.608], [4.028, 7.462, 19.816], [5.255, 9.638, 21.8], [3.469, 5.558, 15.785], [9.425, 7.699, 13.645], [0.755, 7.932, 13.722], [9.985, 1.224, 15.902], [0.021, 9.982, 16.241], [3.75, 9.815, 17.967], [4.068, -0.235, 12.36], [9.65, 8.603, 15.464], [0.73, 5.923, 18.229], [9.937, 3.61, 13.803], [5.287, 5.985, 15.218], [1.615, 6.06, 15.683], [1.398, 7.846, 20.062], [7.34, 6.078, 16.0], [7.354, 7.365, 14.516], [8.681, 6.444, 17.43], [0.503, 4.567, 14.913], [2.843, 9.688, 9.845], [2.439, 3.866, 14.568], [2.299, 2.345, 19.696], [7.247, 4.366, 15.846], [0.532, 8.803, 17.658], [3.104, 1.3, 13.36], [7.829, 9.763, 19.463]]}, "run_times": ["melt and quench of 2 cells with the learned potential PET-MAD, 64 runs (168 atoms): 2,200 to 5,316 s each on 4 vCPUs (AMD EPYC, Intel Xeon).", "r²SCAN relaxation, 128 runs (168 atoms): 105 to 1,274 s each on 16 vCPUs (AMD EPYC, Intel Xeon).", "HSE06 single point, 4 runs (168 atoms): 670 to 1,073 s each on 16 vCPUs (AMD EPYC, Intel Xeon)."]}